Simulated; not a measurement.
{"formula": "BaCu2Al", "space_group": "R-3m", "property": "relaxed structure and formation energy", "method": {"name": "r²SCAN", "program": "dft", "known_error": "On alloys and other crystals with few anions or none in our tests, it missed measured formation enthalpies by 0.05 eV per atom and volumes by 1.5% on average. Its competing phases and elements may have used any of our builds. Put on one zero, their energies agreed within 0.13 meV per atom in nine of ten, but about one magnetic run in fifty ended in another state."}, "notes": ["A learned potential took the relaxation's first steps, and DFT finished it. No distortion of lower symmetry was looked for, except any that an order of spins or orbitals brings, so the crystal may be unstable against one.", "The hull is built from a list of measured and predicted phases of these elements, in the same method. Most of those were relaxed by a learned potential and then loosely by DFT, which in a few left the potential's cell as it was.", "In our tests the cohesive energies of 22 transition metals missed by 0.4 eV per atom on average, and a compound carries its elements' errors in proportion.", "The states at the Fermi level are averaged over about 0.1 eV.", "The formation energy is relative to bcc Ba, fcc Cu and fcc Al.", "Our list of phases has no other structure of this formula, so none was compared."], "structure": {"cell": {"a": 4.304, "c": 17.167}, "sites": [["Ba", "3a", 0, 0, 0], ["Cu", "6c", 0, 0, 0.1842], ["Al", "3b", 0, 0, 0.5]], "relaxed_in": "r²SCAN", "before_relaxation": {"source": "a calculated one from the Open Quantum Materials Database", "space_group": "R-3m", "cell": {"a": 4.326, "c": 17.183}, "sites": [["Ba", "3a", 0, 0, 0], ["Cu", "6c", 0, 0, 0.1865], ["Al", "3b", 0, 0, 0.5]]}}, "values": {"formation_energy_eV_per_atom": -0.224, "energy_above_hull_meV_per_atom": 0, "cohesive_energy_eV_per_atom": 3.58, "band_gap_eV": 0.0, "states_at_fermi_level_per_eV_per_atom": 0.47, "unenhanced_sommerfeld_coefficient_mJ_per_K2_per_mol_of_atoms": 1.11, "density_g_per_cm3": 5.27, "volume_Å3_per_atom": 22.96, "magnetic_order": "none", "dimensions_of_bonding": 3, "is_polar": false, "nearest_neighbours_Å": {"Cu–Al": 2.5, "Ba–Cu": 3.16}, "neighbours": {"Ba": "8 Cu (2 at 3.16 and 6 at 3.57 Å, the nearest two 180° apart) and 6 Al at 3.79 Å", "Cu": "3 Al at 2.50 Å, 3 Cu at 2.56 Å and 4 Ba (1 at 3.16 and 3 at 3.57 Å)", "Al": "6 Cu at 2.50 Å and 6 Ba at 3.79 Å"}, "lowest_mixture_of_other_formulas": [{"formula": "Ba2Cu2Al", "space_group": "R-3m", "share_of_atoms": 0.5, "formation_energy_eV_per_atom": -0.174, "structure_is_from": "Alexandria"}, {"formula": "BaCu9Al4", "space_group": "I4/mcm", "share_of_atoms": 0.35, "formation_energy_eV_per_atom": -0.228, "structure_is_from": "Alexandria"}, {"formula": "BaCu3Al2", "space_group": "Cmcm", "share_of_atoms": 0.15, "formation_energy_eV_per_atom": -0.253, "structure_is_from": "Alexandria"}], "energy_above_that_mixture_meV_per_atom": -19}, "notes_on_the_results": {"notes": ["The relaxed crystal is itself among the listed phases, one built by analogy with a form of BaCu₂Ga.", "No lower state came from starting with parallel spins."]}, "run_times": {"relaxation_and_ground_state": ["The learned potential PET-MAD, first guess at the structure, which DFT may not use (4 atoms): 14 s on 4 vCPUs (AMD EPYC).", "r²SCAN single point, 4 runs (4 atoms): from 6 s (320 k-points, light settings) to 8 s (320 k-points, spin-polarised, light settings) on 4 vCPUs (AMD EPYC), summing to 28 s.", "r²SCAN relaxation (4 atoms, 500 k-points, 5 steps): 11 s on 4 vCPUs (AMD EPYC).", "r²SCAN relaxation (4 atoms, 2,560 k-points, 5 steps): 12 s on 16 vCPUs (AMD EPYC).", "r²SCAN single point with band energies (4 atoms, 675 k-points, bands at 264 k-points): 16 s on 4 vCPUs (AMD EPYC).", "Together these used 7.8 vCPU-minutes."]}}